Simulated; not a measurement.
{"series": "The S–Ta system: Hall coefficients", "what_changes": "the structure, and the share of Ta where the formulas differ", "about": "These values are gathered from the members' own records, and the series may have further members that aren't given here. A pair of members is compared in the methods that have both. The methods disagree on it if two put it in opposite orders, each by more than any stated margin, and it's otherwise too close to tell if one is within that margin. Signs are counted likewise. A percentage is null where the mean size is within the margin. Agreement between methods doesn't show that they're right.", "quantities": [{"quantity": "the mean weak-field Hall coefficient at 295 K, for equal mean free paths, in 1e-10 m³/C", "methods_and_checks": ["Plane-wave PAW DFT, on perfect crystals at zero pressure, some of which may really be disordered, or stable only at another pressure or temperature. The main method is r²SCAN. Every method takes the main one's 0 K lattice. The transport is semiclassical, and the scattering isn't calculated: all states are assumed to have equal paths. The mean is a third of the Hall tensor's trace, and is negative for electrons. Our Hall coefficients missed their lab check, which was fixed beforehand for equal paths. In 15 nonmagnetic compounds at room temperature, two of them silicides and none an aluminide, the main method's differed from the measured ones by a median 59%, with one sign wrong, and 5 of 14 elements' signs were wrong too. For equal times the compounds' differed by 57%, with no sign wrong. With the phonons' own scattering they differed by 39%, with no sign wrong, in the 14 that gave a value. Most of the measurements are of films or were read off figures, and three doubtful ones were left out. Other studies of three of our worst misses, which we looked for only afterwards, differ from those used by up to tenfold and lie nearer to ours, so these figures may overstate our errors up to twofold."], "members": [{"member": "TaS3 (C2/m)", "note": "Dispersion may matter to its structure, and was left out, so any weakly bound layers or chains may lie too far apart. In HSE06 the program warned of a possible lower state, with a gap or unpaired spins, though true metals can get that warning too. None was searched for. The mean Hall coefficient's sign depends on the scattering: r²SCAN's for equal paths is the opposite of that for equal times, and so may be wrong. At 0 K, finer settings move r²SCAN's Hall tensor for equal paths and times by over 5% of its largest component. In r²SCAN its bands' parts of the mean Hall coefficient for equal paths nearly cancel, so unequal scattering could change even its sign. In r²SCAN its ρλ differs 140-fold between directions, so a polycrystal's Hall coefficient can lie far from this mean. In r²SCAN, PBEsol, LAK, HSE06 and r²SCAN with spin–orbit coupling it conducts so poorly in some direction that the Hall components with the current or the Hall voltage along it, and so their mean, may be numerically unsure.", "r²SCAN": 3.44, "PBEsol": 10.4, "LAK": -15.3, "HSE06": 9.43, "r²SCAN with spin–orbit coupling": 5.49}, {"member": "TaS3 (P2_1/m)", "note": "Dispersion may matter to its structure, and was left out, so any weakly bound layers or chains may lie too far apart. In HSE06 the program warned of a possible lower state, with a gap or unpaired spins, though true metals can get that warning too. None was searched for. For a field along at least one axis, the Hall coefficient's sign depends on the scattering. At 0 K, finer settings move r²SCAN's Hall tensor for equal paths and times by over 5% of its largest component. In r²SCAN its ρλ differs 420-fold between directions, so a polycrystal's Hall coefficient can lie far from this mean. In r²SCAN, PBEsol, LAK, HSE06 and r²SCAN with spin–orbit coupling it conducts so poorly in some direction that the Hall components with the current or the Hall voltage along it, and so their mean, may be numerically unsure.", "r²SCAN": -26.2, "PBEsol": -68.9, "LAK": -23.3, "HSE06": -28.4, "r²SCAN with spin–orbit coupling": -22.0}, {"member": "Ta3S2 (Aem2)", "note": "In r²SCAN, PBEsol, LAK, HSE06 and r²SCAN with spin–orbit coupling its Fermi surface is small, so a slight shift of its bands or slight doping could change these values greatly. In HSE06 the program warned that its bands' small overlap may be far off, and that it may really have a gap. In r²SCAN its bands' parts of the mean Hall coefficient for equal paths nearly cancel, so unequal scattering could change even its sign. In r²SCAN its ρλ differs 6.1-fold between directions, so a polycrystal's Hall coefficient can lie far from this mean. In LAK and r²SCAN with spin–orbit coupling the Hall tensor's terms change sharply with energy, which our row of energies may not resolve, so at 295 K it may be 10% off or more.", "r²SCAN": 55.9, "PBEsol": 19.1, "LAK": 64.1, "HSE06": 157.0, "r²SCAN with spin–orbit coupling": 24.0}, {"member": "Ta6S (P-1)", "note": "In HSE06 the program warned of a possible lower state, with a gap or unpaired spins, though true metals can get that warning too. None was searched for. The mean Hall coefficient's sign depends on the scattering: r²SCAN's for equal paths is the opposite of that for equal times, and so may be wrong. In r²SCAN its bands' parts of the mean Hall coefficient for equal paths nearly cancel, so unequal scattering could change even its sign.", "r²SCAN": 3.05, "PBEsol": 0.501, "LAK": 3.02, "HSE06": 4.01, "r²SCAN with spin–orbit coupling": 3.98}], "agreement": {"margin": 0.05, "all methods": {"on_each_member's_sign": {"agree": 3, "disagree": 1}, "on_each_pair's_order": {"agree": 5, "disagree": 1}}, "PBEsol against r²SCAN": {"on_each_member's_sign": {"agree": 4, "disagree": 0}, "on_each_pair's_order": {"agree": 6, "disagree": 0}, "mean_difference": -18.8, "mean_absolute_difference_as_percent_of_the_mean_size": 100.5, "mean_absolute_difference_in_changes_between_members_as_percent_of_their_mean_size": 74.3}, "LAK against r²SCAN": {"on_each_member's_sign": {"agree": 3, "disagree": 1}, "on_each_pair's_order": {"agree": 5, "disagree": 1}, "mean_difference": -1.92, "mean_absolute_difference_as_percent_of_the_mean_size": 33.7, "mean_absolute_difference_in_changes_between_members_as_percent_of_their_mean_size": 33.9}, "HSE06 against r²SCAN": {"on_each_member's_sign": {"agree": 4, "disagree": 0}, "on_each_pair's_order": {"agree": 6, "disagree": 0}, "mean_difference": 26.5, "mean_absolute_difference_as_percent_of_the_mean_size": 124.4, "mean_absolute_difference_in_changes_between_members_as_percent_of_their_mean_size": 127.7}, "r²SCAN with spin–orbit coupling against r²SCAN": {"on_each_member's_sign": {"agree": 4, "disagree": 0}, "on_each_pair's_order": {"agree": 6, "disagree": 0}, "mean_difference": -6.18, "mean_absolute_difference_as_percent_of_the_mean_size": 44.1, "mean_absolute_difference_in_changes_between_members_as_percent_of_their_mean_size": 44.4}}}, {"quantity": "the mean weak-field Hall coefficient at 295 K, for equal relaxation times, in 1e-10 m³/C", "methods_and_checks": ["Plane-wave PAW DFT, on perfect crystals at zero pressure, some of which may really be disordered, or stable only at another pressure or temperature. The main method is r²SCAN. Every method takes the main one's 0 K lattice. The transport is semiclassical, and the scattering isn't calculated: all states are assumed to have equal times. The mean is a third of the Hall tensor's trace, and is negative for electrons. Our Hall coefficients missed their lab check, which was fixed beforehand for equal paths. In 15 nonmagnetic compounds at room temperature, two of them silicides and none an aluminide, the main method's differed from the measured ones by a median 59%, with one sign wrong, and 5 of 14 elements' signs were wrong too. For equal times the compounds' differed by 57%, with no sign wrong. With the phonons' own scattering they differed by 39%, with no sign wrong, in the 14 that gave a value. Most of the measurements are of films or were read off figures, and three doubtful ones were left out. Other studies of three of our worst misses, which we looked for only afterwards, differ from those used by up to tenfold and lie nearer to ours, so these figures may overstate our errors up to twofold."], "members": [{"member": "TaS3 (C2/m)", "note": "Dispersion may matter to its structure, and was left out, so any weakly bound layers or chains may lie too far apart. In HSE06 the program warned of a possible lower state, with a gap or unpaired spins, though true metals can get that warning too. None was searched for. The mean Hall coefficient's sign depends on the scattering: r²SCAN's for equal paths is the opposite of that for equal times, and so may be wrong. At 0 K, finer settings move r²SCAN's Hall tensor for equal paths and times by over 5% of its largest component. In r²SCAN its bands' parts of the mean Hall coefficient for equal paths nearly cancel, so unequal scattering could change even its sign. In r²SCAN its ρλ differs 140-fold between directions, so a polycrystal's Hall coefficient can lie far from this mean. In r²SCAN, PBEsol, LAK, HSE06 and r²SCAN with spin–orbit coupling it conducts so poorly in some direction that the Hall components with the current or the Hall voltage along it, and so their mean, may be numerically unsure.", "r²SCAN": -2.06, "PBEsol": 6.89, "LAK": -21.8, "HSE06": 4.8, "r²SCAN with spin–orbit coupling": -0.51}, {"member": "TaS3 (P2_1/m)", "note": "Dispersion may matter to its structure, and was left out, so any weakly bound layers or chains may lie too far apart. In HSE06 the program warned of a possible lower state, with a gap or unpaired spins, though true metals can get that warning too. None was searched for. For a field along at least one axis, the Hall coefficient's sign depends on the scattering. At 0 K, finer settings move r²SCAN's Hall tensor for equal paths and times by over 5% of its largest component. In r²SCAN its ρλ differs 420-fold between directions, so a polycrystal's Hall coefficient can lie far from this mean. In r²SCAN, PBEsol, LAK, HSE06 and r²SCAN with spin–orbit coupling it conducts so poorly in some direction that the Hall components with the current or the Hall voltage along it, and so their mean, may be numerically unsure.", "r²SCAN": -20.6, "PBEsol": -23.3, "LAK": -21.2, "HSE06": -27.7, "r²SCAN with spin–orbit coupling": -17.5}, {"member": "Ta3S2 (Aem2)", "note": "In r²SCAN, PBEsol, LAK, HSE06 and r²SCAN with spin–orbit coupling its Fermi surface is small, so a slight shift of its bands or slight doping could change these values greatly. In HSE06 the program warned that its bands' small overlap may be far off, and that it may really have a gap. In r²SCAN its bands' parts of the mean Hall coefficient for equal paths nearly cancel, so unequal scattering could change even its sign. In r²SCAN its ρλ differs 6.1-fold between directions, so a polycrystal's Hall coefficient can lie far from this mean. In LAK and r²SCAN with spin–orbit coupling the Hall tensor's terms change sharply with energy, which our row of energies may not resolve, so at 295 K it may be 10% off or more.", "r²SCAN": 4.05, "PBEsol": -52.4, "LAK": -5.46, "HSE06": 69.3, "r²SCAN with spin–orbit coupling": 21.9}, {"member": "Ta6S (P-1)", "note": "In HSE06 the program warned of a possible lower state, with a gap or unpaired spins, though true metals can get that warning too. None was searched for. The mean Hall coefficient's sign depends on the scattering: r²SCAN's for equal paths is the opposite of that for equal times, and so may be wrong. In r²SCAN its bands' parts of the mean Hall coefficient for equal paths nearly cancel, so unequal scattering could change even its sign.", "r²SCAN": -5.2, "PBEsol": -4.17, "LAK": -8.04, "HSE06": -8.51, "r²SCAN with spin–orbit coupling": -6.63}], "agreement": {"margin": 0.05, "all methods": {"on_each_member's_sign": {"agree": 2, "disagree": 2}, "on_each_pair's_order": {"agree": 1, "disagree": 5}}, "PBEsol against r²SCAN": {"on_each_member's_sign": {"agree": 2, "disagree": 2}, "on_each_pair's_order": {"agree": 3, "disagree": 3}, "mean_difference": -12.3, "mean_absolute_difference_as_percent_of_the_mean_size": 216.6, "mean_absolute_difference_in_changes_between_members_as_percent_of_their_mean_size": 259.3}, "LAK against r²SCAN": {"on_each_member's_sign": {"agree": 3, "disagree": 1}, "on_each_pair's_order": {"agree": 4, "disagree": 2}, "mean_difference": -8.17, "mean_absolute_difference_as_percent_of_the_mean_size": 102.4, "mean_absolute_difference_in_changes_between_members_as_percent_of_their_mean_size": 83.1}, "HSE06 against r²SCAN": {"on_each_member's_sign": {"agree": 3, "disagree": 1}, "on_each_pair's_order": {"agree": 6, "disagree": 0}, "mean_difference": 15.4, "mean_absolute_difference_as_percent_of_the_mean_size": 258.6, "mean_absolute_difference_in_changes_between_members_as_percent_of_their_mean_size": 294.7}, "r²SCAN with spin–orbit coupling against r²SCAN": {"on_each_member's_sign": {"agree": 4, "disagree": 0}, "on_each_pair's_order": {"agree": 6, "disagree": 0}, "mean_difference": 5.27, "mean_absolute_difference_as_percent_of_the_mean_size": 75.0, "mean_absolute_difference_in_changes_between_members_as_percent_of_their_mean_size": 77.0}}}, {"quantity": "the transverse magnetoresistance at 295 K, in 10 T and for a path of 10 nm, in %", "methods_and_checks": ["Plane-wave PAW DFT, on perfect crystals at zero pressure, some of which may really be disordered, or stable only at another pressure or temperature. The main method is r²SCAN. Every method takes the main one's 0 K lattice. The transport is semiclassical, and the scattering isn't calculated: all states are assumed to have equal paths. It's a mean over three axes at right angles, and has no lab check."], "members": [{"member": "TaS3 (C2/m)", "note": "Dispersion may matter to its structure, and was left out, so any weakly bound layers or chains may lie too far apart. In HSE06 the program warned of a possible lower state, with a gap or unpaired spins, though true metals can get that warning too. None was searched for.", "r²SCAN": 2.2, "PBEsol": 2.3, "LAK": 2.2, "HSE06": 2.2, "r²SCAN with spin–orbit coupling": 1.9}, {"member": "TaS3 (P2_1/m)", "note": "Dispersion may matter to its structure, and was left out, so any weakly bound layers or chains may lie too far apart. In HSE06 the program warned of a possible lower state, with a gap or unpaired spins, though true metals can get that warning too. None was searched for.", "r²SCAN": 2.3, "PBEsol": 2.7, "LAK": 2.3, "HSE06": 2.1, "r²SCAN with spin–orbit coupling": 2.1}, {"member": "Ta3S2 (Aem2)", "note": "In r²SCAN, PBEsol, LAK, HSE06 and r²SCAN with spin–orbit coupling its Fermi surface is small, so a slight shift of its bands or slight doping could change these values greatly. In HSE06 the program warned that its bands' small overlap may be far off, and that it may really have a gap.", "r²SCAN": 5.5, "PBEsol": 5.0, "LAK": 5.4, "HSE06": 5.8, "r²SCAN with spin–orbit coupling": 7.3}, {"member": "Ta6S (P-1)", "note": "In HSE06 the program warned of a possible lower state, with a gap or unpaired spins, though true metals can get that warning too. None was searched for.", "r²SCAN": 4.1, "PBEsol": 4.0, "LAK": 4.2, "HSE06": 4.3, "r²SCAN with spin–orbit coupling": 3.2}], "agreement": {"margin": 0.01, "all methods": {"on_each_member's_sign": {"agree": 4, "disagree": 0}, "on_each_pair's_order": {"agree": 5, "disagree": 1}}, "PBEsol against r²SCAN": {"on_each_member's_sign": {"agree": 4, "disagree": 0}, "on_each_pair's_order": {"agree": 6, "disagree": 0}, "mean_difference": -0.025, "mean_absolute_difference_as_percent_of_the_mean_size": 7.8, "mean_absolute_difference_in_changes_between_members_as_percent_of_their_mean_size": 24.8}, "LAK against r²SCAN": {"on_each_member's_sign": {"agree": 4, "disagree": 0}, "on_each_pair's_order": {"agree": 6, "disagree": 0}, "mean_difference": 0.0, "mean_absolute_difference_as_percent_of_the_mean_size": 1.4, "mean_absolute_difference_in_changes_between_members_as_percent_of_their_mean_size": 5.1}, "HSE06 against r²SCAN": {"on_each_member's_sign": {"agree": 4, "disagree": 0}, "on_each_pair's_order": {"agree": 5, "disagree": 1}, "mean_difference": 0.075, "mean_absolute_difference_as_percent_of_the_mean_size": 5.0, "mean_absolute_difference_in_changes_between_members_as_percent_of_their_mean_size": 14.5}, "r²SCAN with spin–orbit coupling against r²SCAN": {"on_each_member's_sign": {"agree": 4, "disagree": 0}, "on_each_pair's_order": {"agree": 6, "disagree": 0}, "mean_difference": 0.1, "mean_absolute_difference_as_percent_of_the_mean_size": 22.7, "mean_absolute_difference_in_changes_between_members_as_percent_of_their_mean_size": 70.1}}}]}